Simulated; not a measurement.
{"formula": "BaCa(BO3)F", "space_group": "Cm", "property": "Pockels effect", "method": {"name": "r²SCAN perturbation theory for χ⁽²⁾, the Raman tensors, the Born charges and the vibrations at Γ, in a clamped cell at 0 K and at low optical frequency", "program": "The DFT code, with our own scripts for combining those by Veithen, Gonze and Ghosez's formula", "known_error": "In our tests on ten bulk crystals with gaps over 1.5 eV in r²SCAN, a main entry was typically 16% from the measured one and 0.6 to 1.3 times it, but three or four times off against films of AlN and GaN, and other entries were rougher."}, "notes": ["r is in Voigt's notation, with x, y and z along a, b and c. Symmetry gives the entries that aren't listed, and all change sign in the inverted crystal.", "Each largest value is over all polarisations of the light and directions of the field. The field's sense, which isn't given, is the one that makes r positive, and its parts' signs follow that.", "A field E changes the refractive index n by −n³rE/2.", "The electrons' and the ions' parts are given for the six largest entries only.", "The remaining notes are on the crystal's structure and ground state.", "The gap in r²SCAN is typically 20 to 30% too narrow, by our tests."], "values": {"largest_r_pm_per_V": 2.62, "largest_n3r_pm_per_V": 12.8, "largest_n3r_over_the_permittivity_along_the_field_pm_per_V": 1.0, "of_the_largest_r": {"light_polarised": "along b", "field": "at θ = 7° from z and φ = 180° from x", "electrons_part_pm_per_V": 0.45, "ions_part_pm_per_V": 2.17, "clamped_permittivity_along_the_field": 13.4, "vibrations_that_give_most": [{"frequency_cm-1": 74, "part_pm_per_V": 0.54, "kinetic_energy": "64% on Ba, 17% on F and 14% on O"}, {"frequency_cm-1": 112, "part_pm_per_V": 0.44, "kinetic_energy": "49% on F and 33% on Ba"}, {"frequency_cm-1": 105, "part_pm_per_V": 0.33, "kinetic_energy": "53% on Ba, 22% on O and 12% on Ca"}]}, "of_the_largest_n3r_over_the_permittivity": {"light_polarised": "along b", "field": "at θ = 14° from z and φ = 0° from x", "refractive_index": 1.694, "r_pm_per_V": 2.46, "electrons_part_pm_per_V": 0.46, "ions_part_pm_per_V": 2.0, "clamped_permittivity_along_the_field": 11.9, "vibrations_that_give_most": [{"frequency_cm-1": 112, "part_pm_per_V": 0.45, "kinetic_energy": "49% on F and 33% on Ba"}, {"frequency_cm-1": 74, "part_pm_per_V": 0.44, "kinetic_energy": "64% on Ba, 17% on F and 14% on O"}]}, "r_pm_per_V": {"r23": 2.6, "r13": -1.39, "r51": -1.21, "r33": 0.65, "r31": 0.58, "r62": 0.57, "r42": 0.38, "r21": -0.3, "r53": 0.15, "r11": -0.1}, "electrons_parts_pm_per_V": {"r23": 0.46, "r13": -0.46, "r51": -0.49, "r33": -0.02, "r31": 0.07, "r62": 0.07}, "ions_parts_pm_per_V": {"r23": 2.14, "r13": -0.93, "r51": -0.72, "r33": 0.67, "r31": 0.51, "r62": 0.5}, "refractive_indices_for_light_polarised": {"at θ = 8° from z and φ = 0° from x": 1.645, "at θ = 82° from z and φ = 180° from x": 1.686, "along b": 1.694}}, "structure": {"cell": {"a": 8.765, "b": 15.895, "c": 4.416, "beta": 90.7}, "sites": [["Ba", "2a", 0, 0, 0], ["Ba", "4b", 0.0787, 0.3493, 0.9376], ["Ca", "2a", 0.3355, 0, 0.4915], ["Ca", "4b", 0.4087, 0.3056, 0.438], ["B", "2a", 0.7094, 0, 0.4642], ["B", "4b", 0.2192, 0.1629, 0.4529], ["O", "2a", 0.5911, 0, 0.6681], ["O", "4b", 0.1203, 0.0951, 0.4675], ["O", "4b", 0.1611, 0.244, 0.4469], ["O", "4b", 0.2696, 0.4252, 0.3634], ["O", "4b", 0.3756, 0.1508, 0.445], ["F", "2a", 0.3102, 0, 0.9904], ["F", "4b", 0.4001, 0.3069, 0.9365]], "relaxed_in": "r²SCAN", "starting_structure": "a calculated one from the Alexandria database"}, "ground_state": {"method": "r²SCAN", "program": "dft", "energy_above_hull_meV_per_atom": 7, "magnetic_order": "none"}, "notes_on_the_results": {"notes": ["The electrons' response keeps r²SCAN's own gap, which is about 4.5 eV on its k-mesh, though a mesh can miss the band edges. The cell is clamped, as above its acoustic resonances, so the part that a piezoelectric strain adds is left out.", "The product n³r is largest for about the same light and field as r."]}, "run_times": {"this_property": ["r²SCAN DFPT Raman tensors and χ⁽²⁾ with their ground state (21 atoms, 16 k-points, 45-point k-mesh for the density and further k-points of its own for the field's response): 86 s on 16 vCPUs (AMD EPYC).", "r²SCAN DFPT Γ-point phonons, permittivity and Born charges with their ground state (21 atoms, 32 k-points, further k-points of its own for the field's response): 55 s on 16 vCPUs (AMD EPYC).", "Together these used 38 vCPU-minutes."]}}